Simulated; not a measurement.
{"formula": "CeCuSb2", "space_group": "P4/nmm", "property": "Bader charges", "method": {"name": "r²SCAN, with Bader's analysis of the density", "program": "our DFT code", "known_error": "In our tests on over 100 crystals, our DFT code's and VASP's mean charges of an element differed by 0.01 e in the median, and by about 0.3 e at most, in perchlorates, where our DFT code's match a calculation with all the electrons."}, "notes": ["Sites are numbered by element in the order of the structure's list, and are given only where an element's atoms differ by 0.05 e or more.", "A Bader charge is not an oxidation state: in a salt it's usually smaller, and in an alloy it also counts how the atoms share the space.", "Our own script averages the atoms' charges, and gives any maximum of the density on a bond between two like atoms of a non-metal or metalloid to those atoms.", "Electrons between the atoms, as in an electride, count as an atom's unless the density has a maximum there.", "The values leave out spin–orbit coupling.", "The remaining notes are on the crystal's structure and ground state.", "r²SCAN leaves the 4f electron of trivalent Ce at the Fermi level, which can make an insulator a metal. A partly filled 4f shell has several states in r²SCAN, and a calculation can end in one that is up to 0.1 eV per atom above the lowest.", "r²SCAN can give a metal moments that are too large, or that the real one lacks, and can choose the wrong order."], "caution": "The crystal's structure or ground state is in some doubt; see the notes after the results.", "structure": {"origin_choice": 2, "cell": {"a": 4.358, "c": 10.228}, "sites": [["Ce", "2c", 0.25, 0.25, 0.2495], ["Cu", "2a", 0.75, 0.25, 0], ["Sb", "2b", 0.75, 0.25, 0.5], ["Sb", "2c", 0.25, 0.25, 0.8511]], "relaxed_in": "r²SCAN", "starting_structure": "a calculated one from the Materials Project"}, "values": {"mean_charges_e": {"Ce": 1.49, "Cu": -0.1, "Sb": -0.7}, "charges_of_unlike_sites_e": {"Sb1": -0.56, "Sb2": -0.84}, "mean_basin_volumes_Å3": {"Ce": 21.7, "Cu": 15.1, "Sb": 30.2}}, "ground_state": {"method": "r²SCAN", "program": "our DFT code", "energy_above_hull_meV_per_atom": 0, "magnetic_order": "antiferromagnetic", "kind_of_order_is_decided_in_this_method": false}, "notes_on_the_results": {"notes": ["The remaining notes are on the crystal's structure and ground state.", "The magnetic order is undecided, since the lowest states are too close to rank with confidence.", "An earlier run with moments ended about 31 meV per atom below the ground state that is given, in a state of the electrons that the final runs didn't find again. So the crystal's energy is probably too high by about that, and the differences between its magnetic orders are in doubt."]}, "run_times": {"this_property": ["Our DFT code, r²SCAN single point with Bader charges (16 atoms, 216 k-points, spin-polarised): 3.0 min on 16 vCPUs (AMD EPYC)."]}}